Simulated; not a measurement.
{"formula": "MgSi2B12", "space_group": "Pnma", "property": "Seebeck coefficient against doping and temperature", "of": {"carriers": "holes"}, "method": {"name": "Boltzmann equation at a constant relaxation time, on r²SCAN's bands with spin–orbit coupling", "program": "The DFT code and BoltzTraP2 26.3.1", "known_error": "In our only tests with gaps over 1 eV in r²SCAN, on three oxides and TiCoSb, whose gaps reach 2.2 eV, it fell short of all 14 measured coefficients, typically by a third. Our checks add no k-points between the lines that a note describes, so a value can occasionally be off by several times what they show, above all where many bands cross near an edge, as in a supercell."}, "notes": ["Each mass is that of one parabolic band with as many holes and the same conductivity or Seebeck coefficient.", "The values without an axis are for grains of all orientations side by side.", "While one sign of carrier conducts, the coefficient depends on how the relaxation time changes with energy, and not on its length. The second set of values has scattering in proportion to the density of states, which in doped crystals missed measurements by more, nearly always falling short, and sometimes had the wrong sign.", "The highest power factor is sought among the dopings of 10¹⁷ to 10²¹ per cm³ that give the coefficient the carriers' own sign, and leave the Fermi level within 0.5 eV of the gap.", "Doping only moves the Fermi level in the static crystal's bands, which is crude at 10²¹ per cm³. Phonon drag and polarons are left out, and whether the crystal can be so doped or so heated isn't calculated.", "The remaining notes are on the crystal's structure and ground state.", "The gap in r²SCAN is typically 20 to 30% too narrow, by our tests."], "structure": {"cell": {"a": 11.003, "b": 6.113, "c": 8.377}, "sites": [["Mg", "4c", 0.0709, 0.25, 0.1589], ["Si", "4c", 0.0817, 0.25, 0.8679], ["Si", "4c", 0.4155, 0.25, 0.1012], ["B", "4c", 0.1007, 0.25, 0.4454], ["B", "4c", 0.1534, 0.25, 0.6487], ["B", "4c", 0.3526, 0.25, 0.3454], ["B", "4c", 0.403, 0.25, 0.5569], ["B", "8d", 0.1693, 0.5148, 0.9668], ["B", "8d", 0.1728, 0.017, 0.5301], ["B", "8d", 0.2082, 0.5919, 0.1662], ["B", "8d", 0.213, 0.091, 0.3335]], "relaxed_in": "r²SCAN", "starting_structure": "a measured one from the Crystallography Open Database"}, "values": {"net_doping_per_cm3": [1e+18, 1e+19, 1e+20, 1e+21], "seebeck_coefficient_microvolt_per_K": {"300 K": [641, 443, 245, 62], "600 K": [700, 502, 303, 110], "900 K": [736, 538, 339, 145]}, "seebeck_coefficient_with_scattering_by_density_of_states_microvolt_per_K": {"300 K": [639, 441, 245, 58], "600 K": [692, 494, 294, 87], "900 K": [713, 515, 316, 108]}, "seebeck_coefficient_by_axis_microvolt_per_K": {"a": {"300 K": [null, null, null, null], "600 K": [null, null, null, null], "900 K": [null, null, null, null]}, "b": {"300 K": [652, 454, 256, 64], "600 K": [707, 508, 309, 110], "900 K": [738, 540, 341, 143]}, "c": {"300 K": [660, 462, 261, 66], "600 K": [708, 509, 310, 107], "900 K": [738, 540, 341, 142]}}, "conductivity_over_relaxation_time_1e18_per_ohm_m_s": {"300 K": [0.019, 0.19, 1.9, 19], "600 K": [0.019, 0.19, 1.9, 19], "900 K": [0.018, 0.18, 1.8, 17]}, "conductivity_over_relaxation_time_by_axis_1e18_per_ohm_m_s": {"a": {"300 K": [null, null, null, null], "600 K": [null, null, null, null], "900 K": [null, null, null, null]}, "b": {"300 K": [0.036, 0.36, 3.7, 42], "600 K": [0.039, 0.39, 3.9, 40], "900 K": [0.038, 0.38, 3.8, 37]}, "c": {"300 K": [0.0038, 0.038, 0.39, 4.6], "600 K": [0.0042, 0.042, 0.43, 4.4], "900 K": [0.0041, 0.041, 0.41, 4.0]}}, "fermi_level_below_the_valence_band_top_eV": {"300 K": [-0.14, -0.08, -0.01, 0.12], "600 K": [-0.31, -0.19, -0.07, 0.11], "900 K": [-0.5, -0.33, -0.14, 0.09]}, "conductivity_mass_in_electron_masses": {"300 K": [1.5, 1.5, 1.5, 1.5], "600 K": [1.5, 1.5, 1.5, 1.5], "900 K": [1.6, 1.6, 1.6, 1.6]}, "seebeck_mass_in_electron_masses": {"300 K": [3.1, 3.1, 3.0, 2.1], "600 K": [2.5, 2.5, 2.4, 2.0], "900 K": [2.2, 2.2, 2.2, 1.9]}, "highest_power_factor_over_relaxation_time_1e10_W_per_m_K2_s": {"300 K": 13, "600 K": 26, "900 K": 37}, "doping_at_that_power_factor_per_cm3": {"300 K": 3e+20, "600 K": 5e+20, "900 K": 7e+20}, "seebeck_coefficient_at_that_power_factor_microvolt_per_K": {"300 K": 167, "600 K": 168, "900 K": 173}, "gap_of_these_bands_eV": 2.11}, "ground_state": {"method": "r²SCAN", "program": "dft", "energy_above_hull_meV_per_atom": 0, "magnetic_order": "none"}, "notes_on_the_results": {"notes": ["The bands have a gap of 2.11 eV, against a gap of 2.11 eV without spin–orbit coupling.", "Within 0.3 eV of their top, the valence bands have maxima at a point near k = (0.22, 0, 0.04) (2 valleys) and at the zone-boundary point k = (0.5, 0, 0.5) (one valley, shared by 2 bands, 0.16 eV lower). Here k is in the reciprocal axes of the conventional cell. Valleys with a barrier of under 15 meV between them count as one. Where two bands cross, the interpolation can make the crossing look like a valley.", "The sums count the calculated bands' states within 1.2 eV of the band edges, with BoltzTraP2's limit on the Fermi function's argument (fd._FD_XMAX) set to 60. For the second set, our script finds the mean squared velocity at each energy in bins of 0.005 meV, on up to eight randomly shifted k-meshes.", "BoltzTraP2 interpolated the bands from 405 k-points that symmetry leaves distinct, and misses further points near the edges by about 1 meV. The crystal's lattice planes lie up to 11.0 Å apart, so each k-point near a band edge was put on a line of 12 across the zone, at right angles to those planes. As a check, the sums were repeated with lines of half as many, and with a Fourier series that is smoother from one line to the next, each time with other random shifts. That changes the given tables of Seebeck coefficients and conductivities by 5% or less, with a coefficient's size taken as at least 86 μV/K and at most 500. Any that it changes by over 5%, or doesn't give, is null, as is an axis's coefficient wherever its conductivity is. So is any mass or power factor that rests on one, or itself changes by over 10%, or whose best doping isn't settled."]}, "run_times": {"this_property": ["r²SCAN+SOC single point with band energies, 3 runs (60 atoms, 16 k-points): from 32 s (bands at 20 k-points) to 2.1 min (bands at 123 k-points) on 16 vCPUs (AMD EPYC), summing to 4.2 min.", "r²SCAN+SOC single point with band energies, 2 runs (60 atoms, 16 k-points, bands at 95 k-points): 6.0 min each on 16 vCPUs (Intel Xeon).", "BoltzTraP2, band interpolation and Boltzmann transport, 3 runs (60 atoms, 22 bands): from 16 s to 17 s (both of those: 405 irreducible k-points) on 4 vCPUs (Intel Xeon), summing to 50 s.", "BoltzTraP2, band interpolation and search for valleys (60 atoms, 22 bands, 221 irreducible k-points): 3 s on 4 vCPUs (AMD EPYC).", "Together these used 4.4 vCPU-hours."]}}